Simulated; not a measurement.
{"formula": "YZn2Al", "space_group": "Cmcm", "property": "plasma frequency and Fermi velocity", "method": {"name": "r²SCAN", "program": "The DFT code and BoltzTraP2 26.3.1", "known_error": "In our tests on 28 metals, its plasma frequencies missed the measured ones by 13% in the median and were mostly too high, most of all in the magnets Fe and FeSn, at 1.7 and 2.6 times the measured."}, "notes": ["BoltzTraP2 interpolated the bands from 1573 irreducible k-points. The sums over the Fermi surface are at 300 K, without spin–orbit coupling. The plasma frequency is Drude's, unscreened. All electrons are taken to have one mean free path λ, which isn't calculated. Correlations that make electrons heavier are left out."], "caution": "The crystal's structure or ground state is in some doubt; see the notes after the results.", "structure": {"cell": {"a": 4.03, "b": 18.091, "c": 4.235}, "sites": [["Y", "4c", 0, 0.1071, 0.25], ["Zn", "4c", 0, 0.4682, 0.25], ["Zn", "4c", 0, 0.7474, 0.25], ["Al", "4c", 0, 0.332, 0.25]], "relaxed_in": "r²SCAN", "starting_structure": "a calculated one from the Alexandria database"}, "values": {"plasma_frequency_eV": 4.54, "rms_fermi_velocity_1e5_m_per_s": 5.74, "resistivity_times_mean_free_path_1e-16_ohm_m2": 14.8, "lowest_plasma_frequency_eV": 4.4, "highest_plasma_frequency_eV": 4.79, "resistivity_times_mean_free_path_along_best_axis_1e-16_ohm_m2": 12.2, "resistivity_times_mean_free_path_along_worst_axis_1e-16_ohm_m2": 17.9}, "ground_state": {"method": "r²SCAN", "program": "dft", "energy_above_hull_meV_per_atom": 59, "magnetic_order": "none"}, "notes_on_the_results": {"notes": ["The plasma frequency is 4.79 eV along a, 4.41 along c and 4.40 along b, with a root mean square of 4.54. On their own k-mesh, these sums have 0.46 states per eV and atom at the Fermi level.", "The resistivity times λ is 12.2 × 10⁻¹⁶ Ω m² along a, 15.3 along c and 17.9 along b, with a harmonic mean of 14.8.", "The remaining notes are on the crystal's structure and ground state.", "Another structure of this formula, one from Alexandria in space group Cmcm too but with its atoms arranged differently, lies 54 meV per atom below the crystal."]}, "run_times": {"this_property": ["r²SCAN single point with band energies (8 atoms, 320 k-points, bands at 108 k-points): 16 s on 4 vCPUs (Intel Xeon).", "r²SCAN single point with band energies, 6 runs (8 atoms, 320 k-points): from 8 s (bands at 320 k-points) to 13 s (bands at 624 k-points) on 16 vCPUs, summing to 65 s.", "BoltzTraP2, band interpolation and Boltzmann transport, 4 runs (8 atoms, 6 bands): from 7 s (108 irreducible k-points) to 17 s (1,573 irreducible k-points) on 4 vCPUs (AMD EPYC), summing to 45 s.", "Together these used 21 vCPU-minutes."]}}